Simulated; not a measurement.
{"formula": "LaNiAuAl2", "space_group": "P4/nmm", "property": "relaxed structure and formation energy", "method": {"name": "r²SCAN", "program": "our DFT code", "known_error": "On alloys and other crystals with few anions or none in our tests, it missed measured formation enthalpies by 0.05 eV per atom and volumes by 1.5% on average. Its competing phases and elements may have used any of our builds. Put on one zero, their energies agreed within 0.13 meV per atom in nine of ten, but about one magnetic run in fifty ended in another state."}, "notes": ["A learned potential took the relaxation's first steps, and DFT finished it. No distortion of lower symmetry was looked for, except any that an order of spins or orbitals brings, so the crystal may be unstable against one.", "The values with spin–orbit coupling rest on a further run, with no atom moved. All the others leave it out. In our tests on six compounds, our DFT code and VASP differed by 0.01 eV per atom on average in the coupling's effect on the formation energy.", "The hull is built from a list of measured and predicted phases of these elements, in the same method. Most of those were relaxed by a learned potential and then loosely by DFT, which in a few left the potential's cell as it was.", "In our tests the cohesive energies of 22 transition metals missed by 0.4 eV per atom on average, and a compound carries its elements' errors in proportion.", "The states at the Fermi level are averaged over about 0.1 eV.", "A label such as Al1 counts that element's sites, in the structure's order.", "The formation energy is relative to double hcp La, ferromagnetic fcc Ni, fcc Au and fcc Al.", "Our list of phases has no other structure of this formula, so none was compared."], "structure": {"origin_choice": 2, "cell": {"a": 4.35, "c": 10.197}, "sites": [["La", "2c", 0.25, 0.25, 0.2338], ["Ni", "2a", 0.75, 0.25, 0], ["Au", "2c", 0.25, 0.25, 0.6407], ["Al", "2b", 0.75, 0.25, 0.5], ["Al", "2c", 0.25, 0.25, 0.8969]], "relaxed_in": "r²SCAN", "before_relaxation": {"source": "a calculated one from the Open Quantum Materials Database", "space_group": "P4/nmm", "origin_choice": 2, "cell": {"a": 4.387, "c": 10.15}, "sites": [["La", "2c", 0.25, 0.25, 0.2336], ["Ni", "2a", 0.75, 0.25, 0], ["Au", "2c", 0.25, 0.25, 0.6409], ["Al", "2b", 0.75, 0.25, 0.5], ["Al", "2c", 0.25, 0.25, 0.8973]]}}, "values": {"formation_energy_eV_per_atom": -0.685, "energy_above_hull_meV_per_atom": 76, "cohesive_energy_eV_per_atom": 4.52, "band_gap_eV": 0.0, "states_at_fermi_level_per_eV_per_atom": 0.69, "unenhanced_sommerfeld_coefficient_mJ_per_K2_per_mol_of_atoms": 1.62, "density_g_per_cm3": 7.72, "volume_Å3_per_atom": 19.29, "magnetic_order": "none", "formation_energy_with_spin_orbit_eV_per_atom": -0.707, "band_gap_with_spin_orbit_eV": 0.0, "states_at_fermi_level_with_spin_orbit_per_eV_per_atom": 0.67, "dimensions_of_bonding": 3, "is_polar": false, "nearest_neighbours_Å": {"Ni–Al": 2.42, "Au–Al": 2.61, "La–Ni": 3.23}, "neighbours": {"La": "4 Ni at 3.23 Å, 4 Au at 3.33 Å and 9 Al (4 at 3.35, 1 at 3.44 and 4 at 3.48 Å)", "Ni": "4 Al at 2.42 Å, 4 Ni at 3.08 Å and 4 La at 3.23 Å", "Au": "5 Al at 2.61 Å and 4 La at 3.33 Å", "Al1": "4 Au at 2.61 Å, 4 Al at 3.08 Å and 4 La at 3.48 Å [distorted cuboctahedron]", "Al2": "4 Ni at 2.42 Å, 1 Au at 2.61 Å and 5 La (4 at 3.35 and 1 at 3.44 Å)"}, "lowest_mixture_of_other_formulas": [{"formula": "LaAuAl", "space_group": "Imm2", "share_of_atoms": 0.6, "formation_energy_eV_per_atom": -0.818, "structure_is_from": "OQMD"}, {"formula": "NiAl", "space_group": "Pm-3m", "share_of_atoms": 0.4, "formation_energy_eV_per_atom": -0.676, "structure_is_from": "the Materials Project"}], "energy_above_that_mixture_meV_per_atom": 76}, "notes_on_the_results": {"notes": ["No lower state came from starting with parallel or opposed spins. The first, coarse run had moments, which died in the relaxation."]}, "run_times": {"relaxation_and_ground_state": ["The learned potential PET-OMat, first guess at the structure, which DFT may not use (10 atoms): 12 s on 4 vCPUs (Intel Xeon).", "Our DFT code, r²SCAN single point, 9 runs (10 atoms): from 6 s (192 k-points, light settings) to 27 s (192 k-points, spin-polarised, light settings) on 4 vCPUs, summing to 1.9 min.", "Our DFT code, r²SCAN single point, 3 runs (20 atoms, spin-polarised, light settings): from 15 s (98 k-points) to 35 s (96 k-points) on 16 vCPUs (Intel Xeon), summing to 71 s.", "Our DFT code, r²SCAN relaxation, 3 runs (10 atoms): from 13 s (486 k-points, 5 steps) to 36 s (196 k-points, spin-polarised, 6 steps) on 16 vCPUs (Intel Xeon), summing to 74 s.", "Our DFT code, r²SCAN single point with band energies (10 atoms, 256 k-points, bands at 126 k-points): 6 s on 16 vCPUs (AMD EPYC).", "Our DFT code, r²SCAN single point with density of states (10 atoms, 147 k-points, 1,176-point k-mesh for the density of states): 8 s on 16 vCPUs (Intel Xeon).", "Our DFT code, r²SCAN+SOC single point with density of states (10 atoms, 147 k-points, 1,176-point k-mesh for the density of states): 30 s on 16 vCPUs (Intel Xeon).", "Together these used 59 vCPU-minutes."]}}